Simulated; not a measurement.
{"formula": "YTe", "space_group": "P-6m2", "property": "a calculation that gave no result", "of": {"calculation": "magnetocrystalline anisotropy", "settings": {"functional": "r2SCAN", "self-consistent": false}}, "method": {"name": "magnetocrystalline anisotropy, for the crystal as relaxed in r²SCAN+rVV10", "program": "dft"}, "notes": ["The remaining notes are on the crystal's structure and ground state.", "r²SCAN+rVV10 can give a metal moments that are too large, or that the real one lacks, and can choose the wrong order."], "caution": "The crystal's structure or ground state is in some doubt; see the notes after the results.", "structure": {"cell": {"a": 4.088, "c": 4.048}, "sites": [["Y", "1a", 0, 0, 0], ["Te", "1d", "1/3", "2/3", 0.5]], "relaxed_in": "r²SCAN+rVV10", "starting_structure": "a calculated one from the Alexandria database"}, "ground_state": {"method": "r²SCAN+rVV10", "program": "dft", "energy_above_hull_meV_per_atom": 9, "magnetic_order": "ferromagnetic"}, "notes_on_the_results": {"notes": ["The anisotropy is not settled, since the spins' response to spin–orbit coupling could not be solved.", "The remaining notes are on the crystal's structure and ground state.", "The crystal lies 9 meV per atom above another structure of this formula, one built by analogy with a form of ScTe, in space group P6_3/mmc."]}, "run_times": {"this_calculation": ["r²SCAN single point with force-theorem magnetic anisotropy, stopped by an error (2 atoms, 9×9×9 k-mesh, spin-polarised): 10 s on 16 vCPUs (AMD EPYC)."]}}